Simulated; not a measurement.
{"formula": "Cs2RbZnF6", "space_group": "Fm-3m", "property": "relaxed structure and formation energy", "method": {"name": "r²SCAN", "program": "dft", "known_error": "On oxides and halides in our tests, it missed measured formation enthalpies by 0.07 eV per atom and volumes by 1% on average. Its competing phases and elements may have used any of our builds. Put on one zero, their energies agreed within 0.13 meV per atom in nine of ten, but about one magnetic run in fifty ended in another state."}, "notes": ["A learned potential took the relaxation's first steps, and DFT finished it. No distortion of lower symmetry was looked for, except any that an order of spins or orbitals brings, so the crystal may be unstable against one.", "The hull is built from a list of measured and predicted phases of these elements, in the same method. Most of those were relaxed by a learned potential and then loosely by DFT, which in a few left the potential's cell as it was.", "The states at the Fermi level are averaged over about 0.1 eV.", "The formation energy is relative to bcc Cs, bcc Rb, hcp Zn and F₂ molecules.", "Our list of phases has no other structure of this formula, so none was compared.", "Without a U, r²SCAN can turn an insulating oxide or halide with moments into a metal.", "r²SCAN can give a metal moments that are too large, or that the real one lacks, and can choose the wrong order."], "caution": "Some of these results are doubtful; see the notes after them.", "structure": {"cell": {"a": 9.166}, "sites": [["Cs", "8c", 0.25, 0.25, 0.25], ["Rb", "4a", 0, 0, 0], ["Zn", "4b", 0.5, 0.5, 0.5], ["F", "24e", 0.2879, 0, 0]], "relaxed_in": "r²SCAN", "before_relaxation": {"source": "a calculated one from the Alexandria database", "space_group": "Fm-3m", "cell": {"a": 9.35}, "sites": [["Cs", "8c", 0.25, 0.25, 0.25], ["Rb", "4a", 0, 0, 0], ["Zn", "4b", 0.5, 0.5, 0.5], ["F", "24e", 0.2869, 0, 0]]}}, "values": {"formation_energy_eV_per_atom": -2.629, "energy_above_hull_meV_per_atom": 0, "cohesive_energy_eV_per_atom": 3.51, "band_gap_eV": 0.0, "states_at_fermi_level_per_eV_per_atom": 0.65, "unenhanced_sommerfeld_coefficient_mJ_per_K2_per_mol_of_atoms": 1.53, "density_g_per_cm3": 4.58, "volume_Å3_per_atom": 19.25, "magnetic_order": "ferromagnetic", "kind_of_order_is_decided_in_this_method": false, "net_moment_μB_per_formula_unit": 1.0, "dimensions_of_bonding": 3, "is_polar": false, "nearest_neighbours_Å": {"Zn–F": 1.94, "Rb–F": 2.64, "Cs–F": 3.26}, "neighbours": {"Cs": "12 F at 3.26 Å [distorted CsF₁₂ cuboctahedron]", "Rb": "6 F at 2.64 Å [RbF₆ octahedron]", "Zn": "6 F at 1.94 Å [ZnF₆ octahedron]", "F": "1 Zn at 1.94 Å, 1 Rb at 2.64 Å and 4 Cs at 3.26 Å"}, "shortest_distances_of_other_pairs_Å": {"Cs–Rb": 3.97, "Cs–Zn": 3.97}, "lowest_mixture_of_other_formulas": [{"formula": "Cs2ZnF5", "space_group": "P4/mmm", "share_of_atoms": 0.8, "formation_energy_eV_per_atom": -2.551, "structure_is_from": "Alexandria"}, {"formula": "RbF", "space_group": "Fm-3m", "share_of_atoms": 0.2, "formation_energy_eV_per_atom": -2.87, "structure_is_from": "the Materials Project"}], "energy_above_that_mixture_meV_per_atom": -14}, "notes_on_the_results": {"notes": ["The relaxed crystal is itself among the listed phases, one from Alexandria.", "The magnetic order is undecided, since the lowest states are too close to rank with confidence.", "The Zn ions lie on a symmetry axis and, by a rough count from the net moment, may have their d level partly filled. Uniform strains that split it led to no clearly lower state, but no run started from a Jahn–Teller distortion that alternates from ion to ion. So r²SCAN could have missed a gap that needs such a distortion, or an order of the orbitals or charges."]}, "run_times": {"relaxation_and_ground_state": ["The learned potential PET-MAD, first guess at the structure, which DFT may not use (10 atoms): 9 s on 4 vCPUs (Intel Xeon).", "r²SCAN single point, 13 runs: from 4 s (10 atoms, 4×4×4 k-mesh, spin-polarised) to 23 s (20 atoms, 64 k-points, spin-polarised, light settings) on 4 vCPUs, summing to 2.3 min.", "r²SCAN single point, 2 runs (spin-polarised): 10 s (40 atoms, 64 k-points, light settings) and 15 s (20 atoms, 256 k-points) on 16 vCPUs (AMD EPYC).", "r²SCAN relaxation (10 atoms, 6×6×6 k-mesh, spin-polarised, 5 steps): 8 s on 16 vCPUs (AMD EPYC).", "r²SCAN single point with band energies (10 atoms, 8×8×8 k-mesh, bands at 51 k-points, spin-polarised): 5 s on 16 vCPUs (AMD EPYC).", "r²SCAN single point with band energies (10 atoms, 8×8×8 k-mesh, bands at 13 k-points, spin-polarised): 18 s on 4 vCPUs (Intel Xeon).", "Together these used 21 vCPU-minutes."]}}